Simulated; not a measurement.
{"formula": "Sc2ZnB2", "space_group": "Cmmm", "property": "plasma frequency and Fermi velocity", "method": {"name": "r²SCAN", "program": "The DFT code and BoltzTraP2 26.3.1", "known_error": "In our tests on 28 metals, its plasma frequencies missed the measured ones by 13% in the median and were mostly too high, most of all in the magnets Fe and FeSn, at 1.7 and 2.6 times the measured."}, "notes": ["BoltzTraP2 interpolated the bands from 484 irreducible k-points. The sums over the Fermi surface are at 300 K, without spin–orbit coupling. The plasma frequency is Drude's, unscreened. All electrons are taken to have one mean free path λ, which isn't calculated. Correlations that make electrons heavier are left out."], "values": {"plasma_frequency_eV": 4.89, "rms_fermi_velocity_1e5_m_per_s": 5.11, "resistivity_times_mean_free_path_1e-16_ohm_m2": 11.1, "lowest_plasma_frequency_eV": 4.28, "highest_plasma_frequency_eV": 5.87, "resistivity_times_mean_free_path_along_best_axis_1e-16_ohm_m2": 8.04, "resistivity_times_mean_free_path_along_worst_axis_1e-16_ohm_m2": 15.9}, "structure": {"cell": {"a": 3.147, "b": 12.035, "c": 3.542}, "sites": [["Sc", "4i", 0, 0.1377, 0], ["Zn", "2c", 0.5, 0, 0.5], ["B", "4j", 0, 0.2812, 0.5]], "relaxed_in": "r²SCAN", "starting_structure": "a calculated one from the Open Quantum Materials Database"}, "ground_state": {"method": "r²SCAN", "program": "dft", "energy_above_hull_meV_per_atom": 90, "magnetic_order": "none"}, "notes_on_the_results": {"notes": ["The plasma frequency is 5.87 eV along a, 4.37 along c and 4.28 along b, with a root mean square of 4.89. On their own k-mesh, these sums have 0.47 states per eV and atom at the Fermi level.", "The resistivity times λ is 8.04 × 10⁻¹⁶ Ω m² along a, 12.2 along c and 15.9 along b, with a harmonic mean of 11.1."]}, "run_times": {"this_property": ["r²SCAN single point with band energies, 3 runs (5 atoms, 720 k-points): from 13 s (bands at 190 k-points) to 16 s (bands at 484 k-points) on 4 vCPUs (Intel Xeon), summing to 42 s.", "BoltzTraP2, band interpolation and Boltzmann transport, 2 runs (5 atoms, 3 bands): 6 s (190 irreducible k-points) and 7 s (484 irreducible k-points) on 4 vCPUs (AMD EPYC).", "Together these used 3.7 vCPU-minutes."]}}